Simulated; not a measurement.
{"formula": "NaLa2PaSe6", "space_group": "R3", "property": "band gap", "method": {"name": "HSE06, without phonons or spin–orbit coupling, but for the values that name the coupling", "program": "dft", "known_error": "In our three tests on gaps that end in an empty f level, HSE06 without spin–orbit coupling lay 0 to 1.1 eV above the measured optical gap."}, "notes": ["The change that spin–orbit coupling makes to the gap is from HSE06 made self-consistent with it.", "Coordinates of k are in the reciprocal axes of the conventional cell.", "The remaining notes are on the crystal's structure and ground state.", "Few compounds of Pa have been made, so a missing competing phase is likelier than usual."], "values": {"band_gap_eV": 2.86, "gap_type": "indirect", "valence_top_at": "zone-boundary point k = (0, 0.5, 1)", "conduction_bottom_at": "zone-boundary point k = (0.5, 0, 0.5)", "least_direct_gap_eV": 2.91, "least_direct_gap_at": "zone-boundary point k = (0.5, 0, 0.5)", "band_gap_with_spin_orbit_eV": 2.71, "least_direct_gap_with_spin_orbit_eV": 2.75}, "structure": {"cell": {"a": 7.436, "c": 19.291}, "sites": [["Na", "3a", 0, 0, 0], ["La", "3a", 0, 0, 0.2068], ["La", "3a", 0, 0, 0.7178], ["Pa", "3a", 0, 0, 0.5125], ["Se", "9b", 0.0035, 0.3802, 0.7703], ["Se", "9b", 0.042, 0.6604, 0.2703]], "relaxed_in": "r²SCAN+rVV10", "starting_structure": "a calculated one from the Alexandria database"}, "ground_state": {"method": "r²SCAN+rVV10", "program": "dft", "energy_above_hull_meV_per_atom": 84, "band_gap_eV": 1.99, "band_gap_with_spin_orbit_eV": 1.82, "magnetic_order": "none"}, "run_times": {"this_property": ["HSE06 single point with band energies, 2 runs (10 atoms): 81 s (3×3×3 k-mesh, bands at 4 k-points) and 92 s (16 k-points, bands at 3 k-points) on 16 vCPUs (Intel Xeon).", "HSE06+SOC single point with band energies (10 atoms, 16 k-points, bands at 3 k-points): 6.3 min on 16 vCPUs (Intel Xeon).", "Together these used 2.4 vCPU-hours."]}}